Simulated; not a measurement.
{"material": "NbNi₃ on Si(001)", "family": "metallic compounds on silicon and germanium", "design": {"semiconductor": "Si", "face": "(001)", "contact": "NbNi3"}, "name": "NbNi₃ on Si(001)", "semiconductor": "Si", "semiconductor_face": "(001)", "contact": "NbNi3", "contact_structure": "relaxed from COD 1522733", "contact_space_group": "Pmmn", "spin": "none, so any magnetic order is left out", "terminating_element": null, "segregated_element": null, "method": "Periodic cells of alternating semiconductor and contact, each with two interfaces and its own orientation of the contact, which takes the strain. The learned potential PET-MAD chose each cell's endings and arrangement. Our DFT code then relaxed all but the semiconductor's middle in r²SCAN (PAW, 480 eV). A barrier joins r²SCAN's Fermi level to the bulk's HSE06 band edges through the electrostatic potential in that middle, with spin–orbit coupling in the valence edge. It and the interface energy are means of the cell's two interfaces. The interface energy is against the bulk semiconductor and the strained contact, whose strain energy is the learned potential's, at the chemical potentials given, which are in the middle of any range that is left free, and against the pure element for any added atoms. That with no reservoir has each cell at the potentials that favour it least, of those that the two crystals allow. A relaxation has settled once its forces are under 0.12 eV/Å and the next step promises under 0.03 eV, or once they are under 0.35 eV/Å and two steps have gained under 0.03 eV.", "check_against_measurements": {"summary": "This method failed its comparison with measurements on such contacts. Against published barriers of 12 compound contacts on Si and Ge, half of them sputtered nitrides and most with one reading, it was 0.30 eV off (root mean square). The difference between two contacts was 0.36 eV off, which is worse than the 0.26 eV of predicting none, and had the right sign in only 7 of 18 pairs that differ by 0.2 eV or more. Three of the nitrides, including the worst miss, had an amorphous layer at the interface, which the calculation lacks, but it fails without them too. SiGe and interface energies are unchecked. So these values are this method's, and aren't known to be a real contact's.", "properties": {}}, "notes": ["every interface is clean and at 0 K; the search lets the outer 3 to 4 Å of each crystal mix, which for a reactive metal can take up most or all of the contact, as that may be only 11 Å thick", "the search is short and can miss the lowest arrangement, and the barriers have no image lowering or band bending", "the k-mesh is shifted to leave out the zone's centre, so states at a band's very edge aren't sampled; a negative barrier means that the Fermi level lies in the band, and its size is rough", "VASP supplied the band edges' small steps from the k-mesh to the true extrema, and the spin–orbit shift"], "caution": "Some of these results are doubtful; see the notes after them.", "electron_barrier_eV": 0.5, "hole_barrier_eV": 0.61, "hse06_band_gap_eV": 1.12, "interface_energy_J_per_m2": -0.0, "interface_energy_with_no_reservoir_J_per_m2": 0.19, "values_are": "means over the cells", "cells_without_a_result": 0, "barrier_standard_error_eV": 0.07, "barrier_standard_error_is": "from the 0.14 eV by which such a contact's cells usually scatter", "chemical_potentials_against_the_elements_eV": {"Si": 0.0, "Nb": -0.56, "Ni": -0.19}, "cells": [{"contact_face": "(001)", "contact_strains_percent": [6.3, -2.2], "area_angstrom2": 88.8, "formula": "Nb24Ni92Si120", "electron_barrier_eV": 0.57, "hole_barrier_eV": 0.55, "interface_energy_J_per_m2": -0.18, "k_mesh": [4, 4, 1], "largest_force_eV_per_angstrom": 0.09, "relaxation_settled": true, "thickest_mixed_layer_angstrom": 3.8, "contact_atoms": 116, "contact_atoms_over_3.6_angstrom_from_the_semiconductors": 62, "structure_from_the_learned_potential": {"lattice_angstrom": [[3.846, 7.693, 0.0], [-7.693, 7.693, 0.0], [3.38, -0.186, 41.258]], "species": ["Nb", "Ni", "Nb", "Nb", "Nb", "Ni", "Ni", "Ni", "Ni", "Ni", "Ni", "Ni", "Ni", "Ni", "Ni", "Ni", "Si", "Si", "Ni", "Si", "Si", "Si", "Si", "Si", "Si", "Si", "Ni", "Ni", "Ni", "Ni", "Ni", "Ni", "Ni", "Ni", "Si", "Si", "Si", "Ni", "Si", "Si", "Si", "Si", "Si", "Si", "Si", "Si", "Si", "Si", "Si", "Si", "Si", "Si", "Si", "Si", "Si", "Si", "Si", "Si", "Si", "Si", "Si", "Si", "Si", "Si", "Si", "Si", "Si", "Si", "Si", "Si", "Si", "Si", "Si", "Si", "Si", "Si", "Si", "Si", "Si", "Si", "Si", "Si", "Si", "Si", "Si", "Si", "Si", "Si", "Si", "Si", "Si", "Si", "Si", "Si", "Si", "Si", "Si", "Si", "Si", "Si", "Si", "Si", "Si", "Si", "Si", "Si", "Si", "Si", "Si", "Si", "Si", "Si", "Si", "Si", "Si", "Si", "Si", "Si", "Si", "Si", "Si", "Si", "Si", "Si", "Si", "Si", "Si", "Si", "Si", "Si", "Si", "Si", "Si", "Si", "Ni", "Ni", "Si", "Si", "Si", "Si", "Si", "Si", "Ni", "Ni", "Ni", "Ni", "Si", "Si", "Ni", "Si", "Ni", "Ni", "Ni", "Ni", "Si", "Si", "Ni", "Si", "Ni", "Ni", "Ni", "Ni", "Ni", "Ni", "Ni", "Ni", "Ni", "Ni", "Nb", "Nb", "Nb", "Nb", "Nb", "Nb", "Nb", "Nb", "Ni", "Ni", "Ni", "Ni", "Ni", "Ni", "Ni", "Ni", "Ni", "Ni", "Ni", "Ni", "Ni", "Ni", "Ni", "Ni", "Ni", "Ni", "Ni", "Ni", "Ni", "Ni", "Ni", "Ni", "Nb", "Nb", "Nb", "Nb", "Nb", "Nb", "Nb", "Nb", "Ni", "Ni", "Ni", "Ni", "Ni", "Ni", "Ni", "Ni", "Ni", "Ni", "Ni", "Ni", "Ni", "Ni", "Ni", "Ni", "Ni", "Ni", "Ni", "Ni", "Ni", "Ni", "Ni", "Ni", "Nb", "Nb", "Nb", "Nb"], "cartesian_positions_angstrom": [[-2.8, 10.804, -15.477], [-7.013, 7.876, -15.526], [2.217, 8.769, -15.409], [0.16, 5.044, -15.341], [-4.619, 6.819, -15.335], [-5.15, 11.714, -15.433], [-0.316, 9.747, -15.262], [-2.17, 5.978, -14.706], [-1.838, 3.492, -14.671], [-2.94, 13.167, -14.716], [0.525, 2.667, -14.706], [-4.948, 9.344, -14.63], [2.462, 6.372, -14.567], [-2.592, 8.452, -14.393], [-4.257, 4.392, -14.287], [0.103, 7.396, -14.266], [-1.525, 10.223, -13.268], [0.825, 9.723, -13.266], [-6.656, 7.61, -13.244], [-5.518, 11.334, -13.218], [-0.369, 1.815, -12.914], [-4.394, 8.044, -12.875], [-1.652, 7.223, -12.753], [-1.765, 13.256, -12.805], [1.136, 5.8, -12.732], [-2.009, 4.431, -12.638], [-3.688, 10.146, -12.616], [2.01, 7.863, -12.549], [-4.08, 13.139, -12.46], [-3.482, 6.038, -12.411], [0.122, 3.887, -11.926], [-0.375, 11.433, -11.656], [-5.974, 9.541, -11.711], [-1.979, 2.483, -11.299], [0.113, 7.641, -11.271], [-2.706, 11.548, -11.233], [-7.604, 7.687, -11.198], [-5.129, 7.303, -10.947], [-3.899, 9.385, -10.4], [0.028, 5.498, -10.242], [-3.796, 5.565, -10.225], [-0.123, 9.733, -10.17], [0.018, 2.253, -10.184], [-3.866, 13.317, -10.096], [-5.724, 9.697, -8.886], [-1.893, 5.698, -8.861], [-2.051, 9.566, -8.868], [-5.728, 5.819, -8.844], [1.873, 9.689, -8.848], [1.88, 5.691, -8.812], [1.932, 7.692, -7.555], [-5.763, 7.749, -7.508], [-1.937, 11.528, -7.514], [-1.919, 7.647, -7.51], [-5.746, 11.536, -7.414], [-1.926, 3.853, -7.43], [3.843, 7.702, -6.148], [0.006, 3.836, -6.096], [0.014, 7.697, -6.149], [-0.024, 11.532, -6.121], [-3.84, 7.695, -6.136], [-3.823, 11.542, -6.101], [0.0, 1.923, -4.76], [0.0, 5.77, -4.76], [0.0, 9.616, -4.76], [-3.846, 5.77, -4.76], [-3.846, 9.616, -4.76], [-3.846, 13.462, -4.76], [-1.923, 13.462, -3.4], [-5.77, 9.616, -3.4], [1.923, 5.77, -3.4], [1.923, 9.616, -3.4], [-1.923, 5.77, -3.4], [-1.923, 9.616, -3.4], [-5.77, 7.693, -2.04], [-5.77, 11.539, -2.04], [1.923, 7.693, -2.04], [-1.923, 3.846, -2.04], [-1.923, 7.693, -2.04], [-1.923, 11.539, -2.04], [0.0, 11.539, -0.68], [-3.846, 7.693, -0.68], [-3.846, 11.539, -0.68], [3.846, 7.693, -0.68], [0.0, 3.846, -0.68], [0.0, 7.693, -0.68], [-3.846, 5.77, 0.68], [-3.846, 9.616, 0.68], [-3.846, 13.462, 0.68], [0.0, 1.923, 0.68], [0.0, 5.77, 0.68], [0.0, 9.616, 0.68], [1.923, 9.616, 2.04], [-1.923, 5.77, 2.04], [-1.923, 9.616, 2.04], [-1.923, 13.462, 2.04], [-5.77, 9.616, 2.04], [1.923, 5.77, 2.04], [-1.923, 3.846, 3.4], [-1.923, 7.693, 3.4], [-1.923, 11.539, 3.4], [-5.77, 7.693, 3.4], [-5.77, 11.539, 3.4], [1.923, 7.693, 3.4], [3.846, 7.693, 4.76], [0.0, 3.846, 4.76], [0.0, 7.693, 4.76], [0.0, 11.539, 4.76], [-3.846, 7.693, 4.76], [-3.846, 11.539, 4.76], [0.003, 1.926, 6.104], [-0.035, 5.762, 6.149], [-0.005, 9.616, 6.129], [-3.802, 5.765, 6.125], [-3.843, 9.621, 6.099], [-3.856, 13.464, 6.14], [-5.76, 9.633, 7.448], [1.886, 5.783, 7.51], [1.937, 9.626, 7.472], [-1.878, 13.446, 7.444], [-1.948, 9.561, 7.481], [-1.932, 5.765, 7.595], [1.826, 3.836, 8.852], [-5.647, 7.694, 8.754], [-2.008, 3.795, 8.936], [-1.968, 11.51, 8.78], [1.894, 7.728, 8.845], [-1.88, 7.711, 8.96], [-0.058, 3.705, 10.313], [-7.604, 7.633, 9.977], [-0.086, 10.654, 10.205], [-3.998, 11.452, 10.211], [-3.825, 7.691, 10.282], [0.05, 8.208, 10.262], [-2.285, 4.024, 11.359], [-1.877, 11.826, 10.975], [-3.491, 13.535, 11.402], [0.43, 1.654, 11.472], [-0.032, 5.497, 11.83], [-4.026, 5.568, 11.509], [-3.766, 9.691, 11.804], [0.257, 10.124, 12.743], [0.27, 7.721, 12.455], [-4.133, 11.803, 12.673], [-4.121, 7.571, 12.61], [-1.996, 6.372, 12.254], [2.34, 8.673, 12.955], [1.455, 4.312, 13.298], [-2.003, 10.578, 13.058], [-6.261, 7.598, 13.42], [-0.448, 3.144, 12.856], [-5.684, 9.751, 13.034], [-1.905, 13.153, 13.046], [3.219, 6.637, 13.314], [-1.891, 8.419, 13.089], [-2.202, 4.594, 13.584], [-0.095, 6.092, 14.454], [-2.983, 12.029, 14.743], [-0.436, 11.29, 14.708], [0.167, 1.317, 14.721], [1.804, 10.167, 14.69], [2.333, 5.283, 15.039], [-4.691, 8.307, 14.926], [-2.475, 7.063, 14.756], [-0.29, 8.721, 14.78], [-3.205, 14.321, 15.482], [-5.069, 10.592, 15.474], [-2.22, 4.798, 15.728], [1.881, 7.663, 15.567], [0.142, 3.758, 15.614], [-2.589, 9.567, 15.622], [-4.59, 5.874, 15.58], [-4.133, 12.449, 17.113], [-6.087, 8.646, 16.959], [0.617, 10.506, 16.962], [-1.155, 6.766, 16.905], [-1.698, 11.558, 17.01], [-3.585, 7.674, 17.056], [-0.844, 1.86, 17.005], [1.123, 5.72, 17.127], [-1.502, 9.133, 17.825], [-3.439, 5.271, 17.811], [3.271, 7.196, 17.766], [1.376, 3.338, 17.792], [-3.885, 10.037, 17.791], [-1.966, 13.933, 17.767], [0.926, 8.128, 17.844], [-1.006, 4.305, 17.811], [-0.525, 11.032, 19.207], [-2.425, 7.162, 19.183], [0.407, 1.411, 19.178], [2.328, 5.269, 19.247], [-2.894, 11.983, 19.23], [-4.869, 8.153, 19.178], [1.868, 10.075, 19.193], [-0.062, 6.226, 19.221], [-5.1, 10.554, 19.929], [-3.195, 14.397, 19.919], [-0.282, 8.625, 19.958], [-2.219, 4.771, 19.946], [-2.699, 9.567, 20.054], [-4.628, 5.752, 20.041], [2.118, 7.67, 20.096], [0.187, 3.813, 20.066], [-4.155, 12.488, 21.412], [-6.085, 8.635, 21.384], [0.688, 10.534, 21.402], [-1.241, 6.685, 21.405], [-1.743, 11.508, 21.517], [-3.656, 7.661, 21.501], [-0.767, 1.894, 21.537], [1.145, 5.74, 21.551], [-1.453, 9.091, 22.227], [-3.405, 5.258, 22.218], [3.298, 7.205, 22.319], [1.376, 3.343, 22.276], [-3.92, 10.078, 22.209], [-2.006, 13.927, 22.231], [0.938, 8.129, 22.322], [-1.006, 4.281, 22.278], [-0.52, 11.008, 23.612], [-2.402, 7.157, 23.629], [0.426, 1.417, 23.717], [2.357, 5.271, 23.702], [-2.988, 12.036, 23.65], [-4.887, 8.178, 23.602], [1.891, 10.046, 23.713], [-0.057, 6.222, 23.702], [-5.088, 10.584, 24.376], [-3.184, 14.408, 24.469], [-0.287, 8.593, 24.46], [-2.193, 4.787, 24.386], [-2.686, 9.588, 24.357], [-4.629, 5.754, 24.39], [2.091, 7.618, 24.637], [0.194, 3.845, 24.538]]}, "structure_relaxed_in_r2scan": {"lattice_angstrom": [[3.846, 7.693, 0.0], [-7.693, 7.693, 0.0], [3.349, -0.157, 41.218]], "species": ["Nb", "Ni", "Nb", "Nb", "Nb", "Ni", "Ni", "Ni", "Ni", "Ni", "Ni", "Ni", "Ni", "Ni", "Ni", "Ni", "Si", "Si", "Ni", "Si", "Si", "Si", "Si", "Si", "Si", "Si", "Ni", "Ni", "Ni", "Ni", "Ni", "Ni", "Ni", "Ni", "Si", "Si", "Si", "Ni", "Si", "Si", "Si", "Si", "Si", "Si", "Si", "Si", "Si", "Si", "Si", "Si", "Si", "Si", "Si", "Si", "Si", "Si", "Si", "Si", "Si", "Si", "Si", "Si", "Si", "Si", "Si", "Si", "Si", "Si", "Si", "Si", "Si", "Si", "Si", "Si", "Si", "Si", "Si", "Si", "Si", "Si", "Si", "Si", "Si", "Si", "Si", "Si", "Si", "Si", "Si", "Si", "Si", "Si", "Si", "Si", "Si", "Si", "Si", "Si", "Si", "Si", "Si", "Si", "Si", "Si", "Si", "Si", "Si", "Si", "Si", "Si", "Si", "Si", "Si", "Si", "Si", "Si", "Si", "Si", "Si", "Si", "Si", "Si", "Si", "Si", "Si", "Si", "Si", "Si", "Si", "Si", "Si", "Si", "Si", "Si", "Ni", "Ni", "Si", "Si", "Si", "Si", "Si", "Si", "Ni", "Ni", "Ni", "Ni", "Si", "Si", "Ni", "Si", "Ni", "Ni", "Ni", "Ni", "Si", "Si", "Ni", "Si", "Ni", "Ni", "Ni", "Ni", "Ni", "Ni", "Ni", "Ni", "Ni", "Ni", "Nb", "Nb", "Nb", "Nb", "Nb", "Nb", "Nb", "Nb", "Ni", "Ni", "Ni", "Ni", "Ni", "Ni", "Ni", "Ni", "Ni", "Ni", "Ni", "Ni", "Ni", "Ni", "Ni", "Ni", "Ni", "Ni", "Ni", "Ni", "Ni", "Ni", "Ni", "Ni", "Nb", "Nb", "Nb", "Nb", "Nb", "Nb", "Nb", "Nb", "Ni", "Ni", "Ni", "Ni", "Ni", "Ni", "Ni", "Ni", "Ni", "Ni", "Ni", "Ni", "Ni", "Ni", "Ni", "Ni", "Ni", "Ni", "Ni", "Ni", "Ni", "Ni", "Ni", "Ni", "Nb", "Nb", "Nb", "Nb"], "cartesian_positions_angstrom": [[-2.799, 10.774, -15.467], [-7.002, 7.862, -15.518], [2.242, 8.741, -15.388], [0.198, 5.019, -15.282], [-4.638, 6.82, -15.326], [-5.125, 11.682, -15.421], [-0.297, 9.734, -15.246], [-2.169, 5.961, -14.861], [-1.808, 3.487, -14.652], [-2.933, 13.129, -14.683], [0.544, 2.642, -14.684], [-4.94, 9.315, -14.618], [2.47, 6.348, -14.568], [-2.593, 8.412, -14.333], [-4.266, 4.397, -14.314], [0.1, 7.396, -14.274], [-1.528, 10.246, -13.279], [0.827, 9.762, -13.262], [-6.644, 7.664, -13.24], [-5.506, 11.326, -13.217], [-0.36, 1.844, -12.879], [-4.377, 8.063, -12.813], [-1.6, 7.088, -12.802], [-1.762, 13.28, -12.792], [1.168, 5.809, -12.736], [-2.017, 4.423, -12.649], [-3.675, 10.149, -12.618], [2.016, 7.876, -12.563], [-4.073, 13.208, -12.424], [-3.484, 6.025, -12.458], [0.148, 3.917, -11.951], [-0.373, 11.411, -11.666], [-5.962, 9.521, -11.586], [-1.972, 2.498, -11.278], [0.107, 7.622, -11.26], [-2.716, 11.567, -11.235], [-7.604, 7.704, -11.195], [-5.197, 7.222, -10.973], [-3.877, 9.406, -10.4], [0.027, 5.497, -10.236], [-3.807, 5.523, -10.259], [-0.132, 9.705, -10.176], [-0.002, 2.318, -10.178], [-3.853, 13.344, -10.064], [-5.717, 9.709, -8.892], [-1.918, 5.698, -8.879], [-2.047, 9.565, -8.855], [-5.716, 5.816, -8.825], [1.857, 9.686, -8.846], [1.884, 5.701, -8.802], [1.93, 7.699, -7.542], [-5.776, 7.755, -7.509], [-1.938, 11.526, -7.499], [-1.926, 7.644, -7.511], [-5.754, 11.538, -7.418], [-1.94, 3.853, -7.436], [3.842, 7.703, -6.141], [-0.005, 3.838, -6.1], [0.008, 7.696, -6.148], [-0.027, 11.532, -6.111], [-3.848, 7.695, -6.136], [-3.824, 11.545, -6.098], [0.0, 1.923, -4.76], [0.0, 5.77, -4.76], [0.0, 9.616, -4.76], [-3.846, 5.77, -4.76], [-3.846, 9.616, -4.76], [-3.846, 13.462, -4.76], [-1.923, 13.462, -3.4], [-5.77, 9.616, -3.4], [1.923, 5.77, -3.4], [1.923, 9.616, -3.4], [-1.923, 5.77, -3.4], [-1.923, 9.616, -3.4], [-5.77, 7.693, -2.04], [-5.77, 11.539, -2.04], [1.923, 7.693, -2.04], [-1.923, 3.846, -2.04], [-1.923, 7.693, -2.04], [-1.923, 11.539, -2.04], [0.0, 11.539, -0.68], [-3.846, 7.693, -0.68], [-3.846, 11.539, -0.68], [3.846, 7.693, -0.68], [0.0, 3.846, -0.68], [0.0, 7.693, -0.68], [-3.846, 5.77, 0.68], [-3.846, 9.616, 0.68], [-3.846, 13.462, 0.68], [0.0, 1.923, 0.68], [0.0, 5.77, 0.68], [0.0, 9.616, 0.68], [1.923, 9.616, 2.04], [-1.923, 5.77, 2.04], [-1.923, 9.616, 2.04], [-1.923, 13.462, 2.04], [-5.77, 9.616, 2.04], [1.923, 5.77, 2.04], [-1.923, 3.846, 3.4], [-1.923, 7.693, 3.4], [-1.923, 11.539, 3.4], [-5.77, 7.693, 3.4], [-5.77, 11.539, 3.4], [1.923, 7.693, 3.4], [3.846, 7.693, 4.76], [0.0, 3.846, 4.76], [0.0, 7.693, 4.76], [0.0, 11.539, 4.76], [-3.846, 7.693, 4.76], [-3.846, 11.539, 4.76], [0.006, 1.926, 6.107], [-0.035, 5.759, 6.147], [-0.002, 9.614, 6.128], [-3.797, 5.765, 6.118], [-3.835, 9.624, 6.103], [-3.849, 13.46, 6.138], [-5.756, 9.63, 7.447], [1.892, 5.78, 7.499], [1.94, 9.621, 7.476], [-1.87, 13.436, 7.439], [-1.935, 9.554, 7.487], [-1.933, 5.757, 7.592], [1.82, 3.84, 8.844], [-5.624, 7.686, 8.742], [-2.039, 3.79, 8.932], [-1.967, 11.502, 8.778], [1.901, 7.717, 8.837], [-1.854, 7.7, 8.96], [-0.073, 3.691, 10.296], [-7.583, 7.621, 9.95], [-0.084, 10.647, 10.231], [-3.995, 11.456, 10.206], [-3.801, 7.69, 10.275], [0.075, 8.212, 10.271], [-2.249, 4.032, 11.36], [-1.863, 11.838, 10.973], [-3.483, 13.537, 11.395], [0.456, 1.642, 11.432], [-0.062, 5.451, 11.862], [-4.019, 5.566, 11.506], [-3.718, 9.67, 11.788], [0.282, 10.07, 12.805], [0.305, 7.678, 12.466], [-4.094, 11.778, 12.651], [-4.121, 7.578, 12.616], [-2.016, 6.349, 12.304], [2.381, 8.658, 12.939], [1.492, 4.306, 13.277], [-1.982, 10.564, 13.053], [-6.282, 7.568, 13.434], [-0.417, 3.122, 12.838], [-5.673, 9.729, 13.011], [-1.894, 13.136, 13.035], [3.201, 6.611, 13.304], [-1.835, 8.405, 13.114], [-2.13, 4.572, 13.607], [-0.112, 6.131, 14.604], [-2.978, 12.059, 14.746], [-0.428, 11.318, 14.687], [0.191, 1.332, 14.717], [1.801, 10.165, 14.693], [2.328, 5.28, 15.035], [-4.7, 8.319, 14.912], [-2.478, 7.081, 14.782], [-0.298, 8.736, 14.878], [-3.221, 14.312, 15.494], [-5.098, 10.591, 15.463], [-2.226, 4.808, 15.727], [1.916, 7.676, 15.567], [0.128, 3.78, 15.584], [-2.63, 9.589, 15.6], [-4.569, 5.887, 15.552], [-4.153, 12.458, 17.129], [-6.106, 8.651, 16.942], [0.613, 10.527, 16.963], [-1.192, 6.768, 16.944], [-1.713, 11.571, 16.991], [-3.602, 7.7, 17.073], [-0.849, 1.872, 17.019], [1.101, 5.751, 17.094], [-1.505, 9.146, 17.796], [-3.439, 5.283, 17.816], [3.253, 7.203, 17.765], [1.356, 3.354, 17.778], [-3.907, 10.052, 17.786], [-1.989, 13.946, 17.756], [0.899, 8.153, 17.822], [-1.022, 4.304, 17.808], [-0.542, 11.04, 19.2], [-2.448, 7.176, 19.202], [0.388, 1.424, 19.172], [2.298, 5.275, 19.237], [-2.895, 11.992, 19.219], [-4.878, 8.16, 19.177], [1.867, 10.081, 19.195], [-0.051, 6.225, 19.22], [-5.113, 10.562, 19.91], [-3.21, 14.4, 19.899], [-0.295, 8.63, 19.938], [-2.222, 4.783, 19.939], [-2.704, 9.579, 20.038], [-4.64, 5.761, 20.042], [2.106, 7.682, 20.088], [0.173, 3.816, 20.071], [-4.164, 12.49, 21.402], [-6.102, 8.64, 21.363], [0.678, 10.547, 21.384], [-1.235, 6.693, 21.396], [-1.758, 11.518, 21.506], [-3.66, 7.666, 21.49], [-0.779, 1.904, 21.543], [1.14, 5.742, 21.56], [-1.457, 9.098, 22.201], [-3.405, 5.261, 22.213], [3.294, 7.198, 22.298], [1.383, 3.341, 22.259], [-3.941, 10.076, 22.185], [-2.025, 13.933, 22.216], [0.908, 8.141, 22.298], [-1.026, 4.296, 22.278], [-0.559, 11.011, 23.587], [-2.41, 7.162, 23.612], [0.416, 1.41, 23.697], [2.338, 5.285, 23.717], [-2.993, 12.042, 23.638], [-4.892, 8.181, 23.581], [1.877, 10.057, 23.695], [-0.035, 6.218, 23.718], [-5.086, 10.591, 24.353], [-3.198, 14.409, 24.44], [-0.308, 8.585, 24.43], [-2.193, 4.799, 24.395], [-2.701, 9.594, 24.331], [-4.631, 5.761, 24.369], [2.083, 7.648, 24.596], [0.198, 3.838, 24.52]]}}, {"contact_face": "(021)", "contact_strains_percent": [5.3, -3.3], "area_angstrom2": 88.8, "formula": "Nb23Ni71Si108", "electron_barrier_eV": 0.4, "hole_barrier_eV": 0.71, "interface_energy_J_per_m2": -0.05, "depth_of_the_deepest_atom_whose_bonding_differs_from_the_bulks_angstrom": 4.2, "k_mesh": [4, 4, 1], "largest_force_eV_per_angstrom": 0.115, "relaxation_settled": true, "thickest_mixed_layer_angstrom": 3.6, "contact_atoms": 94, "contact_atoms_over_3.6_angstrom_from_the_semiconductors": 34, "structure_from_the_learned_potential": {"lattice_angstrom": [[3.846, 7.693, 0.0], [-7.693, 7.693, 0.0], [-0.066, -2.997, 35.436]], "species": ["Nb", "Ni", "Nb", "Ni", "Ni", "Ni", "Ni", "Ni", "Nb", "Ni", "Ni", "Nb", "Ni", "Ni", "Ni", "Ni", "Si", "Si", "Ni", "Ni", "Ni", "Nb", "Ni", "Si", "Ni", "Si", "Si", "Ni", "Ni", "Ni", "Nb", "Nb", "Si", "Si", "Si", "Ni", "Si", "Ni", "Si", "Nb", "Si", "Nb", "Ni", "Si", "Si", "Si", "Si", "Si", "Si", "Si", "Si", "Si", "Si", "Si", "Si", "Si", "Si", "Si", "Si", "Si", "Si", "Si", "Si", "Si", "Si", "Si", "Si", "Si", "Si", "Si", "Si", "Si", "Si", "Si", "Si", "Si", "Si", "Si", "Si", "Si", "Si", "Si", "Si", "Si", "Si", "Si", "Si", "Si", "Si", "Si", "Si", "Si", "Si", "Si", "Si", "Si", "Si", "Si", "Si", "Si", "Si", "Si", "Si", "Si", "Si", "Si", "Si", "Si", "Si", "Si", "Si", "Si", "Si", "Si", "Si", "Si", "Si", "Si", "Si", "Si", "Si", "Si", "Si", "Si", "Si", "Si", "Si", "Ni", "Si", "Ni", "Ni", "Si", "Si", "Si", "Si", "Si", "Si", "Ni", "Ni", "Ni", "Si", "Nb", "Ni", "Si", "Ni", "Si", "Si", "Ni", "Si", "Nb", "Ni", "Ni", "Ni", "Si", "Ni", "Ni", "Ni", "Ni", "Nb", "Ni", "Ni", "Nb", "Ni", "Ni", "Ni", "Nb", "Ni", "Ni", "Nb", "Ni", "Ni", "Ni", "Ni", "Ni", "Ni", "Ni", "Nb", "Nb", "Nb", "Nb", "Ni", "Ni", "Ni", "Ni", "Ni", "Ni", "Ni", "Ni", "Ni", "Ni", "Ni", "Ni", "Nb", "Nb", "Nb", "Nb", "Ni", "Ni", "Ni", "Ni", "Ni", "Ni"], "cartesian_positions_angstrom": [[-4.035, 4.155, -14.884], [0.779, 2.196, -14.892], [-2.172, 8.04, -14.884], [2.744, 5.986, -14.825], [-4.56, 8.926, -14.891], [-1.58, 3.193, -14.812], [0.262, 7.135, -14.798], [-2.578, 12.778, -14.768], [0.544, 4.686, -14.278], [-1.846, 5.563, -14.203], [-6.655, 7.438, -14.118], [2.534, 8.452, -14.059], [-4.308, 6.54, -14.102], [-2.2, 10.413, -14.025], [-4.719, 11.199, -14.003], [0.214, 9.517, -13.901], [-5.89, 9.268, -12.959], [-2.437, 3.536, -12.675], [-1.216, 12.254, -12.577], [-0.931, 7.813, -12.63], [-3.444, 8.79, -12.613], [-3.833, 13.302, -12.58], [1.392, 6.59, -12.552], [-2.775, 6.551, -12.486], [-0.188, 2.824, -12.37], [1.729, 4.2, -12.13], [-3.105, 10.96, -12.017], [-0.005, 0.336, -11.885], [-0.897, 5.32, -11.81], [1.576, 9.014, -11.614], [-5.23, 6.998, -11.69], [-0.692, 10.02, -11.225], [-3.655, 4.957, -10.708], [0.101, 7.294, -10.723], [-4.701, 9.27, -10.622], [-1.975, 12.363, -9.994], [0.274, 4.029, -10.332], [-1.944, 3.52, -10.161], [-0.391, 1.643, -10.16], [-2.492, 7.603, -10.096], [-3.399, 14.194, -10.11], [-4.859, 11.905, -9.871], [2.199, 7.318, -9.767], [-2.81, 10.277, -9.657], [-1.324, 5.577, -8.99], [-4.919, 6.597, -9.15], [1.242, 9.432, -8.964], [-6.172, 9.741, -8.777], [1.068, 5.747, -8.611], [-1.07, 9.358, -8.472], [-1.905, 11.579, -7.718], [-1.961, 3.753, -7.598], [-1.957, 7.464, -7.453], [1.89, 7.684, -7.456], [-5.738, 7.866, -7.404], [1.935, 3.904, -7.354], [3.841, 7.687, -6.13], [-0.069, 3.815, -6.137], [-0.029, 7.665, -6.104], [-0.022, 11.567, -6.204], [-3.838, 7.725, -6.065], [-3.748, 11.549, -6.152], [0.0, 1.923, -4.76], [0.0, 5.77, -4.76], [0.0, 9.616, -4.76], [-3.846, 5.77, -4.76], [-3.846, 9.616, -4.76], [-3.846, 13.462, -4.76], [-1.923, 13.462, -3.4], [-5.77, 9.616, -3.4], [1.923, 5.77, -3.4], [1.923, 9.616, -3.4], [-1.923, 5.77, -3.4], [-1.923, 9.616, -3.4], [-5.77, 7.693, -2.04], [-5.77, 11.539, -2.04], [1.923, 7.693, -2.04], [-1.923, 3.846, -2.04], [-1.923, 7.693, -2.04], [-1.923, 11.539, -2.04], [0.0, 11.539, -0.68], [-3.846, 7.693, -0.68], [-3.846, 11.539, -0.68], [3.846, 7.693, -0.68], [0.0, 3.846, -0.68], [0.0, 7.693, -0.68], [-3.846, 5.77, 0.68], [-3.846, 9.616, 0.68], [-3.846, 13.462, 0.68], [0.0, 1.923, 0.68], [0.0, 5.77, 0.68], [0.0, 9.616, 0.68], [1.923, 9.616, 2.04], [-1.923, 5.77, 2.04], [-1.923, 9.616, 2.04], [-1.923, 13.462, 2.04], [-5.77, 9.616, 2.04], [1.923, 5.77, 2.04], [-1.923, 3.846, 3.4], [-1.923, 7.693, 3.4], [-1.923, 11.539, 3.4], [-5.77, 7.693, 3.4], [-5.77, 11.539, 3.4], [1.923, 7.693, 3.4], [3.846, 7.693, 4.76], [0.0, 3.846, 4.76], [0.0, 7.693, 4.76], [0.0, 11.539, 4.76], [-3.846, 7.693, 4.76], [-3.846, 11.539, 4.76], [-0.025, 1.916, 6.123], [-0.043, 5.79, 6.146], [-0.005, 9.603, 6.149], [-3.824, 5.782, 6.123], [-3.761, 9.596, 6.116], [-3.884, 13.454, 6.097], [-5.719, 9.659, 7.338], [-5.784, 5.866, 7.401], [1.896, 5.75, 7.464], [1.891, 9.583, 7.507], [-1.955, 5.912, 7.567], [-1.875, 9.629, 7.572], [-5.781, 7.798, 8.697], [-1.987, 11.639, 8.732], [1.883, 3.802, 8.747], [-1.932, 3.993, 8.887], [1.86, 7.503, 8.993], [-4.05, 5.247, 9.098], [-1.805, 8.693, 9.806], [-2.05, 6.295, 9.823], [-1.947, 1.933, 9.821], [-3.879, 11.483, 10.051], [0.091, 0.588, 10.086], [0.08, 3.096, 10.086], [-0.011, 10.98, 10.255], [-4.038, 7.52, 10.248], [0.021, 6.995, 10.407], [-3.497, 9.588, 11.151], [0.001, 9.006, 11.468], [2.225, 7.612, 11.517], [-1.723, 5.071, 11.751], [-4.635, 5.446, 11.757], [0.364, 3.879, 12.091], [-3.174, 14.446, 12.055], [-3.338, 12.152, 12.13], [-5.328, 10.349, 12.208], [-1.719, 10.504, 12.275], [0.505, 1.342, 12.299], [-1.512, 2.26, 12.321], [-2.244, 7.622, 12.434], [-4.814, 7.999, 12.448], [-3.323, 3.485, 12.54], [0.152, 6.373, 12.562], [2.233, 5.445, 12.627], [-3.636, 10.11, 13.749], [-3.25, 5.547, 13.875], [-5.73, 6.33, 13.946], [3.379, 7.299, 13.976], [1.008, 8.334, 14.017], [-1.245, 9.291, 14.085], [1.607, 3.533, 14.149], [-0.941, 4.49, 14.195], [-1.525, 11.67, 14.323], [-0.583, 2.026, 14.62], [-3.476, 7.805, 14.7], [-5.858, 8.752, 14.689], [-1.109, 6.94, 14.739], [1.321, 5.901, 14.777], [-3.904, 12.576, 14.789], [-3.092, 3.107, 14.854], [2.278, 7.804, 16.13], [0.362, 3.94, 16.2], [-2.142, 5.03, 16.233], [-0.163, 8.823, 16.232], [-6.924, 6.894, 16.165], [-4.979, 10.721, 16.256], [-4.573, 5.889, 16.14], [-2.622, 9.779, 16.178], [-1.8, 2.545, 16.865], [0.111, 6.403, 16.946], [0.582, 1.568, 16.897], [2.472, 5.418, 16.946], [-2.329, 7.352, 16.941], [-0.447, 11.184, 16.914], [-4.745, 8.341, 16.934], [-2.893, 12.217, 16.994], [-1.384, 9.233, 18.35], [-3.35, 5.412, 18.347], [-5.76, 6.439, 18.356], [-3.834, 10.258, 18.421], [1.014, 8.361, 18.399], [-0.952, 4.532, 18.403], [3.368, 7.38, 18.396], [1.424, 3.554, 18.462], [-1.638, 11.67, 19.092], [-3.509, 7.835, 19.154], [0.753, 10.739, 19.074], [-1.127, 6.885, 19.161], [-5.921, 8.78, 19.122], [-4.071, 12.631, 19.16], [-0.742, 2.156, 19.115], [1.203, 6.011, 19.241]]}, "structure_relaxed_in_r2scan": {"lattice_angstrom": [[3.846, 7.693, 0.0], [-7.693, 7.693, 0.0], [-0.081, -2.999, 35.408]], "species": ["Nb", "Ni", "Nb", "Ni", "Ni", "Ni", "Ni", "Ni", "Nb", "Ni", "Ni", "Nb", "Ni", "Ni", "Ni", "Ni", "Si", "Si", "Ni", "Ni", "Ni", "Nb", "Ni", "Si", "Ni", "Si", "Si", "Ni", "Ni", "Ni", "Nb", "Nb", "Si", "Si", "Si", "Ni", "Si", "Ni", "Si", "Nb", "Si", "Nb", "Ni", "Si", "Si", "Si", "Si", "Si", "Si", "Si", "Si", "Si", "Si", "Si", "Si", "Si", "Si", "Si", "Si", "Si", "Si", "Si", "Si", "Si", "Si", "Si", "Si", "Si", "Si", "Si", "Si", "Si", "Si", "Si", "Si", "Si", "Si", "Si", "Si", "Si", "Si", "Si", "Si", "Si", "Si", "Si", "Si", "Si", "Si", "Si", "Si", "Si", "Si", "Si", "Si", "Si", "Si", "Si", "Si", "Si", "Si", "Si", "Si", "Si", "Si", "Si", "Si", "Si", "Si", "Si", "Si", "Si", "Si", "Si", "Si", "Si", "Si", "Si", "Si", "Si", "Si", "Si", "Si", "Si", "Si", "Si", "Si", "Ni", "Si", "Ni", "Ni", "Si", "Si", "Si", "Si", "Si", "Si", "Ni", "Ni", "Ni", "Si", "Nb", "Ni", "Si", "Ni", "Si", "Si", "Ni", "Si", "Nb", "Ni", "Ni", "Ni", "Si", "Ni", "Ni", "Ni", "Ni", "Nb", "Ni", "Ni", "Nb", "Ni", "Ni", "Ni", "Nb", "Ni", "Ni", "Nb", "Ni", "Ni", "Ni", "Ni", "Ni", "Ni", "Ni", "Nb", "Nb", "Nb", "Nb", "Ni", "Ni", "Ni", "Ni", "Ni", "Ni", "Ni", "Ni", "Ni", "Ni", "Ni", "Ni", "Nb", "Nb", "Nb", "Nb", "Ni", "Ni", "Ni", "Ni", "Ni", "Ni"], "cartesian_positions_angstrom": [[-4.019, 4.166, -14.878], [0.772, 2.193, -14.877], [-2.185, 8.057, -14.873], [2.744, 5.981, -14.819], [-4.558, 8.946, -14.891], [-1.581, 3.188, -14.782], [0.26, 7.153, -14.792], [-2.567, 12.791, -14.787], [0.53, 4.703, -14.301], [-1.843, 5.57, -14.242], [-6.641, 7.436, -14.119], [2.544, 8.447, -14.043], [-4.316, 6.55, -14.106], [-2.229, 10.445, -13.984], [-4.777, 11.202, -14.009], [0.214, 9.51, -13.858], [-5.863, 9.24, -12.961], [-2.431, 3.504, -12.638], [-1.1, 12.212, -12.565], [-0.983, 7.782, -12.616], [-3.446, 8.771, -12.606], [-3.759, 13.295, -12.563], [1.372, 6.624, -12.603], [-2.796, 6.48, -12.5], [-0.134, 2.818, -12.426], [1.75, 4.27, -12.155], [-3.074, 10.96, -11.947], [0.02, 0.371, -11.891], [-0.851, 5.253, -11.912], [1.592, 9.022, -11.576], [-5.228, 6.964, -11.668], [-0.712, 9.965, -11.198], [-3.654, 4.967, -10.657], [0.123, 7.258, -10.743], [-4.706, 9.254, -10.62], [-1.979, 12.326, -9.961], [0.291, 4.032, -10.361], [-1.926, 3.609, -10.083], [-0.387, 1.676, -10.167], [-2.531, 7.585, -10.135], [-3.439, 14.176, -10.108], [-4.835, 11.853, -9.919], [2.182, 7.408, -9.693], [-2.835, 10.231, -9.616], [-1.272, 5.604, -8.946], [-4.948, 6.548, -9.108], [1.224, 9.458, -8.994], [-6.18, 9.75, -8.793], [1.113, 5.741, -8.628], [-1.078, 9.349, -8.459], [-1.901, 11.586, -7.713], [-1.955, 3.733, -7.597], [-1.989, 7.449, -7.452], [1.86, 7.695, -7.425], [-5.753, 7.873, -7.396], [1.941, 3.904, -7.356], [3.823, 7.686, -6.119], [-0.062, 3.808, -6.143], [-0.048, 7.662, -6.096], [-0.013, 11.568, -6.206], [-3.854, 7.726, -6.06], [-3.748, 11.551, -6.15], [0.0, 1.923, -4.76], [0.0, 5.77, -4.76], [0.0, 9.616, -4.76], [-3.846, 5.77, -4.76], [-3.846, 9.616, -4.76], [-3.846, 13.462, -4.76], [-1.923, 13.462, -3.4], [-5.77, 9.616, -3.4], [1.923, 5.77, -3.4], [1.923, 9.616, -3.4], [-1.923, 5.77, -3.4], [-1.923, 9.616, -3.4], [-5.77, 7.693, -2.04], [-5.77, 11.539, -2.04], [1.923, 7.693, -2.04], [-1.923, 3.846, -2.04], [-1.923, 7.693, -2.04], [-1.923, 11.539, -2.04], [0.0, 11.539, -0.68], [-3.846, 7.693, -0.68], [-3.846, 11.539, -0.68], [3.846, 7.693, -0.68], [0.0, 3.846, -0.68], [0.0, 7.693, -0.68], [-3.846, 5.77, 0.68], [-3.846, 9.616, 0.68], [-3.846, 13.462, 0.68], [0.0, 1.923, 0.68], [0.0, 5.77, 0.68], [0.0, 9.616, 0.68], [1.923, 9.616, 2.04], [-1.923, 5.77, 2.04], [-1.923, 9.616, 2.04], [-1.923, 13.462, 2.04], [-5.77, 9.616, 2.04], [1.923, 5.77, 2.04], [-1.923, 3.846, 3.4], [-1.923, 7.693, 3.4], [-1.923, 11.539, 3.4], [-5.77, 7.693, 3.4], [-5.77, 11.539, 3.4], [1.923, 7.693, 3.4], [3.846, 7.693, 4.76], [0.0, 3.846, 4.76], [0.0, 7.693, 4.76], [0.0, 11.539, 4.76], [-3.846, 7.693, 4.76], [-3.846, 11.539, 4.76], [-0.031, 1.921, 6.131], [-0.036, 5.794, 6.148], [-0.006, 9.606, 6.144], [-3.823, 5.782, 6.13], [-3.764, 9.601, 6.108], [-3.876, 13.455, 6.096], [-5.715, 9.662, 7.339], [-5.786, 5.877, 7.404], [1.904, 5.74, 7.466], [1.878, 9.551, 7.502], [-1.937, 5.893, 7.572], [-1.882, 9.634, 7.568], [-5.787, 7.803, 8.709], [-1.987, 11.643, 8.742], [1.902, 3.797, 8.763], [-1.877, 3.973, 8.884], [1.856, 7.516, 8.972], [-4.015, 5.254, 8.981], [-1.838, 8.673, 9.78], [-2.065, 6.3, 9.843], [-1.946, 1.944, 9.842], [-3.87, 11.509, 10.077], [0.069, 0.575, 10.076], [0.089, 3.07, 10.08], [0.007, 11.028, 10.227], [-4.042, 7.544, 10.252], [0.007, 7.061, 10.392], [-3.482, 9.606, 11.164], [-0.095, 9.072, 11.429], [2.19, 7.646, 11.534], [-1.713, 5.067, 11.763], [-4.568, 5.464, 11.722], [0.36, 3.857, 12.1], [-3.103, 14.488, 12.013], [-3.332, 12.21, 12.137], [-5.306, 10.393, 12.216], [-1.735, 10.588, 12.358], [0.543, 1.356, 12.291], [-1.474, 2.252, 12.306], [-2.235, 7.653, 12.438], [-4.783, 8.005, 12.492], [-3.29, 3.474, 12.514], [0.147, 6.365, 12.51], [2.22, 5.419, 12.593], [-3.639, 10.104, 13.772], [-3.222, 5.561, 13.855], [-5.739, 6.267, 13.905], [3.38, 7.264, 13.927], [1.01, 8.31, 13.997], [-1.251, 9.287, 14.1], [1.562, 3.488, 14.175], [-0.938, 4.476, 14.207], [-1.569, 11.639, 14.51], [-0.586, 1.996, 14.602], [-3.457, 7.803, 14.712], [-5.854, 8.709, 14.678], [-1.095, 6.918, 14.741], [1.299, 5.873, 14.738], [-3.954, 12.545, 14.776], [-3.06, 3.053, 14.816], [2.292, 7.78, 16.109], [0.36, 3.925, 16.23], [-2.143, 5.016, 16.238], [-0.144, 8.809, 16.221], [-6.947, 6.877, 16.143], [-4.988, 10.706, 16.266], [-4.57, 5.909, 16.128], [-2.634, 9.759, 16.195], [-1.806, 2.538, 16.837], [0.121, 6.389, 16.93], [0.587, 1.553, 16.886], [2.478, 5.405, 16.94], [-2.327, 7.34, 16.931], [-0.451, 11.18, 16.858], [-4.748, 8.326, 16.923], [-2.874, 12.206, 16.952], [-1.363, 9.238, 18.33], [-3.368, 5.419, 18.334], [-5.775, 6.439, 18.339], [-3.826, 10.255, 18.418], [1.013, 8.355, 18.381], [-0.976, 4.542, 18.392], [3.361, 7.381, 18.388], [1.419, 3.563, 18.471], [-1.626, 11.671, 19.052], [-3.499, 7.842, 19.143], [0.747, 10.734, 19.036], [-1.13, 6.892, 19.161], [-5.928, 8.785, 19.086], [-4.067, 12.629, 19.132], [-0.753, 2.156, 19.065], [1.18, 6.022, 19.24]]}}, {"contact_face": "(110)", "contact_strains_percent": [3.6, -4.0], "area_angstrom2": 88.8, "formula": "Nb18Ni73Si93", "electron_barrier_eV": 0.56, "hole_barrier_eV": 0.56, "interface_energy_J_per_m2": 0.02, "depth_of_the_deepest_atom_whose_bonding_differs_from_the_bulks_angstrom": 5.5, "k_mesh": [4, 2, 1], "largest_force_eV_per_angstrom": 0.046, "relaxation_settled": true, "thickest_mixed_layer_angstrom": 2.4, "contact_atoms": 91, "contact_atoms_over_3.6_angstrom_from_the_semiconductors": 40, "structure_from_the_learned_potential": {"lattice_angstrom": [[7.693, 0.0, 0.0], [0.0, 11.539, 0.0], [1.22, -1.133, 31.797]], "species": ["Ni", "Ni", "Ni", "Ni", "Ni", "Ni", "Nb", "Nb", "Nb", "Nb", "Nb", "Nb", "Ni", "Ni", "Ni", "Ni", "Ni", "Ni", "Ni", "Ni", "Si", "Ni", "Ni", "Ni", "Si", "Ni", "Ni", "Si", "Ni", "Ni", "Si", "Si", "Si", "Si", "Ni", "Si", "Ni", "Ni", "Ni", "Si", "Si", "Si", "Si", "Si", "Si", "Si", "Si", "Si", "Si", "Si", "Si", "Si", "Si", "Si", "Si", "Si", "Si", "Si", "Si", "Si", "Si", "Si", "Si", "Si", "Si", "Si", "Si", "Si", "Si", "Si", "Si", "Si", "Si", "Si", "Si", "Si", "Si", "Si", "Si", "Si", "Si", "Si", "Si", "Si", "Si", "Si", "Si", "Si", "Si", "Si", "Si", "Si", "Si", "Si", "Si", "Si", "Si", "Si", "Si", "Si", "Si", "Si", "Si", "Si", "Si", "Si", "Si", "Si", "Si", "Si", "Si", "Si", "Si", "Si", "Si", "Si", "Si", "Ni", "Si", "Ni", "Si", "Ni", "Si", "Si", "Ni", "Ni", "Ni", "Si", "Ni", "Ni", "Si", "Ni", "Ni", "Si", "Ni", "Ni", "Ni", "Ni", "Ni", "Ni", "Ni", "Ni", "Nb", "Nb", "Nb", "Nb", "Nb", "Nb", "Ni", "Ni", "Ni", "Ni", "Ni", "Ni", "Ni", "Ni", "Ni", "Ni", "Ni", "Ni", "Ni", "Ni", "Ni", "Ni", "Ni", "Ni", "Nb", "Nb", "Nb", "Nb", "Nb", "Nb", "Ni", "Ni", "Ni", "Ni", "Ni", "Ni", "Ni", "Ni", "Ni", "Ni", "Ni", "Ni"], "cartesian_positions_angstrom": [[2.335, 1.957, -13.021], [4.885, 9.679, -12.997], [3.167, 6.409, -12.956], [7.498, 5.721, -12.963], [0.494, 10.345, -12.973], [5.64, 2.602, -12.878], [2.804, 10.872, -12.329], [5.488, 7.067, -12.191], [1.051, 7.798, -12.204], [3.607, 3.886, -12.011], [0.245, 3.252, -12.028], [6.272, 0.295, -12.027], [5.905, 4.691, -11.474], [1.682, 5.326, -11.429], [6.63, 9.294, -11.451], [3.434, 8.377, -11.402], [4.047, 1.362, -11.37], [1.042, 0.827, -11.307], [1.144, 9.924, -10.616], [3.843, 6.013, -10.54], [4.592, 10.084, -10.537], [7.509, 5.998, -10.195], [1.862, 3.114, -10.017], [5.617, 2.922, -9.916], [7.586, 8.155, -9.812], [5.365, 7.904, -9.7], [1.966, 7.469, -9.675], [7.533, 1.791, -9.679], [2.838, 11.422, -9.651], [5.467, 0.37, -9.463], [5.606, 5.317, -9.232], [3.686, 1.928, -9.264], [1.876, 5.28, -9.142], [6.122, 9.864, -8.614], [7.597, 3.961, -8.572], [1.852, 9.726, -8.54], [0.152, 11.349, -8.489], [3.765, 4.035, -8.458], [3.866, 6.557, -8.144], [1.858, 3.103, -7.536], [5.733, 3.076, -7.52], [2.081, 0.672, -7.519], [1.919, 7.707, -7.413], [5.711, 7.837, -7.435], [5.786, 0.661, -7.244], [3.836, 0.024, -6.076], [3.822, 3.842, -6.166], [3.821, 7.68, -6.053], [0.083, 0.013, -6.133], [-0.031, 3.841, -6.195], [-0.035, 7.667, -6.126], [3.846, 1.923, -4.76], [3.846, 5.77, -4.76], [3.846, 9.616, -4.76], [0.0, 1.923, -4.76], [0.0, 5.77, -4.76], [0.0, 9.616, -4.76], [5.77, 9.616, -3.4], [5.77, 1.923, -3.4], [5.77, 5.77, -3.4], [1.923, 9.616, -3.4], [1.923, 1.923, -3.4], [1.923, 5.77, -3.4], [5.77, 11.539, -2.04], [5.77, 3.846, -2.04], [5.77, 7.693, -2.04], [1.923, 11.539, -2.04], [1.923, 3.846, -2.04], [1.923, 7.693, -2.04], [0.0, 7.693, -0.68], [0.0, 0.0, -0.68], [0.0, 3.846, -0.68], [3.846, 7.693, -0.68], [3.846, 0.0, -0.68], [3.846, 3.846, -0.68], [0.0, 9.616, 0.68], [0.0, 1.923, 0.68], [0.0, 5.77, 0.68], [3.846, 9.616, 0.68], [3.846, 1.923, 0.68], [3.846, 5.77, 0.68], [1.923, 5.77, 2.04], [1.923, 9.616, 2.04], [1.923, 1.923, 2.04], [5.77, 5.77, 2.04], [5.77, 9.616, 2.04], [5.77, 1.923, 2.04], [1.923, 7.693, 3.4], [1.923, 11.539, 3.4], [1.923, 3.846, 3.4], [5.77, 7.693, 3.4], [5.77, 11.539, 3.4], [5.77, 3.846, 3.4], [3.846, 3.846, 4.76], [3.846, 7.693, 4.76], [3.846, 0.0, 4.76], [0.0, 3.846, 4.76], [0.0, 7.693, 4.76], [0.0, 0.0, 4.76], [3.89, 5.799, 6.096], [3.818, 9.618, 6.132], [3.845, 1.901, 6.056], [7.703, 5.75, 6.132], [7.677, 9.621, 6.178], [7.718, 1.932, 6.16], [1.984, 1.833, 7.482], [1.957, 5.798, 7.448], [1.922, 9.657, 7.537], [5.723, 9.621, 7.541], [5.738, 1.976, 7.458], [5.802, 5.81, 7.52], [2.602, 3.811, 8.604], [5.022, 3.881, 8.656], [5.245, 0.112, 8.73], [2.033, 7.694, 8.869], [5.561, 7.702, 8.943], [2.123, 11.52, 9.009], [7.601, 6.641, 9.692], [0.332, 1.688, 10.082], [5.885, 10.056, 10.083], [7.704, 8.787, 10.133], [3.756, 6.886, 10.205], [1.804, 5.551, 10.258], [5.809, 5.533, 10.475], [5.951, 2.741, 10.53], [3.876, 11.381, 10.437], [0.47, 10.968, 10.543], [3.721, 2.172, 10.627], [1.735, 3.309, 10.676], [3.926, 4.408, 10.684], [3.837, 9.051, 10.82], [5.752, 7.857, 11.237], [1.688, 7.783, 11.236], [6.284, 0.507, 11.371], [7.588, 4.635, 11.419], [2.083, 0.916, 11.532], [0.106, 2.286, 12.317], [2.459, 10.034, 12.273], [7.337, 9.301, 12.3], [2.169, 5.361, 12.405], [4.503, 1.351, 12.478], [5.088, 5.961, 12.512], [5.027, 10.347, 12.963], [7.654, 6.678, 12.941], [5.773, 3.601, 13.097], [2.519, 2.898, 13.15], [3.314, 7.55, 13.152], [0.621, 11.38, 13.272], [5.692, 8.028, 13.849], [0.444, 4.262, 13.886], [2.966, 0.356, 13.942], [6.329, 1.068, 13.953], [1.237, 8.702, 13.964], [3.792, 4.859, 14.108], [6.086, 5.63, 14.719], [0.86, 1.896, 14.736], [3.448, 9.552, 14.704], [1.788, 6.223, 14.727], [4.367, 2.332, 14.785], [6.908, 10.012, 14.76], [4.084, 6.918, 15.55], [6.603, 3.091, 15.539], [1.451, 10.737, 15.591], [2.212, 3.763, 15.636], [4.819, 11.451, 15.535], [7.391, 7.6, 15.563], [4.6, 4.377, 16.408], [7.132, 0.554, 16.384], [2.026, 8.224, 16.353], [5.334, 9.006, 16.375], [0.213, 5.143, 16.407], [2.751, 1.313, 16.389], [2.557, 5.751, 17.161], [5.097, 1.925, 17.195], [7.645, 9.662, 17.206], [5.899, 6.475, 17.203], [0.73, 2.598, 17.261], [3.286, 10.359, 17.146], [0.398, 7.249, 17.97], [3.002, 3.3, 18.038], [5.563, 11.051, 18.007], [3.92, 7.637, 18.005], [6.442, 3.857, 18.03], [1.323, 11.627, 18.085]]}, "structure_relaxed_in_r2scan": {"lattice_angstrom": [[7.693, 0.0, 0.0], [0.0, 11.539, 0.0], [1.234, -1.117, 31.834]], "species": ["Ni", "Ni", "Ni", "Ni", "Ni", "Ni", "Nb", "Nb", "Nb", "Nb", "Nb", "Nb", "Ni", "Ni", "Ni", "Ni", "Ni", "Ni", "Ni", "Ni", "Si", "Ni", "Ni", "Ni", "Si", "Ni", "Ni", "Si", "Ni", "Ni", "Si", "Si", "Si", "Si", "Ni", "Si", "Ni", "Ni", "Ni", "Si", "Si", "Si", "Si", "Si", "Si", "Si", "Si", "Si", "Si", "Si", "Si", "Si", "Si", "Si", "Si", "Si", "Si", "Si", "Si", "Si", "Si", "Si", "Si", "Si", "Si", "Si", "Si", "Si", "Si", "Si", "Si", "Si", "Si", "Si", "Si", "Si", "Si", "Si", "Si", "Si", "Si", "Si", "Si", "Si", "Si", "Si", "Si", "Si", "Si", "Si", "Si", "Si", "Si", "Si", "Si", "Si", "Si", "Si", "Si", "Si", "Si", "Si", "Si", "Si", "Si", "Si", "Si", "Si", "Si", "Si", "Si", "Si", "Si", "Si", "Si", "Si", "Si", "Ni", "Si", "Ni", "Si", "Ni", "Si", "Si", "Ni", "Ni", "Ni", "Si", "Ni", "Ni", "Si", "Ni", "Ni", "Si", "Ni", "Ni", "Ni", "Ni", "Ni", "Ni", "Ni", "Ni", "Nb", "Nb", "Nb", "Nb", "Nb", "Nb", "Ni", "Ni", "Ni", "Ni", "Ni", "Ni", "Ni", "Ni", "Ni", "Ni", "Ni", "Ni", "Ni", "Ni", "Ni", "Ni", "Ni", "Ni", "Nb", "Nb", "Nb", "Nb", "Nb", "Nb", "Ni", "Ni", "Ni", "Ni", "Ni", "Ni", "Ni", "Ni", "Ni", "Ni", "Ni", "Ni"], "cartesian_positions_angstrom": [[2.347, 1.947, -13.048], [4.874, 9.67, -13.029], [3.153, 6.395, -12.962], [7.507, 5.739, -13.006], [0.504, 10.34, -12.999], [5.66, 2.602, -12.887], [2.805, 10.872, -12.349], [5.499, 7.056, -12.222], [1.032, 7.819, -12.216], [3.608, 3.873, -12.026], [0.28, 3.244, -12.064], [6.319, 0.296, -11.998], [5.932, 4.703, -11.466], [1.67, 5.316, -11.42], [6.62, 9.286, -11.5], [3.449, 8.38, -11.433], [4.072, 1.324, -11.4], [1.058, 0.871, -11.293], [1.13, 9.969, -10.625], [3.86, 6.023, -10.536], [4.608, 10.09, -10.542], [7.532, 6.003, -10.15], [1.852, 3.19, -9.993], [5.609, 2.934, -9.946], [7.581, 8.175, -9.849], [5.378, 7.935, -9.713], [1.972, 7.51, -9.704], [7.527, 1.812, -9.667], [2.852, 11.425, -9.669], [5.435, 0.386, -9.464], [5.615, 5.342, -9.198], [3.647, 1.957, -9.326], [1.875, 5.335, -9.103], [6.101, 9.874, -8.609], [7.596, 3.967, -8.551], [1.803, 9.746, -8.558], [0.114, 11.361, -8.484], [3.779, 4.049, -8.458], [3.842, 6.597, -8.172], [1.859, 3.079, -7.538], [5.725, 3.062, -7.53], [2.074, 0.661, -7.525], [1.932, 7.749, -7.416], [5.692, 7.857, -7.436], [5.786, 0.678, -7.237], [3.838, 0.01, -6.082], [3.802, 3.844, -6.166], [3.819, 7.673, -6.045], [0.075, 0.014, -6.129], [-0.038, 3.843, -6.188], [-0.036, 7.671, -6.134], [3.846, 1.923, -4.76], [3.846, 5.77, -4.76], [3.846, 9.616, -4.76], [0.0, 1.923, -4.76], [0.0, 5.77, -4.76], [0.0, 9.616, -4.76], [5.77, 9.616, -3.4], [5.77, 1.923, -3.4], [5.77, 5.77, -3.4], [1.923, 9.616, -3.4], [1.923, 1.923, -3.4], [1.923, 5.77, -3.4], [5.77, 11.539, -2.04], [5.77, 3.846, -2.04], [5.77, 7.693, -2.04], [1.923, 11.539, -2.04], [1.923, 3.846, -2.04], [1.923, 7.693, -2.04], [0.0, 7.693, -0.68], [0.0, 0.0, -0.68], [0.0, 3.846, -0.68], [3.846, 7.693, -0.68], [3.846, 0.0, -0.68], [3.846, 3.846, -0.68], [0.0, 9.616, 0.68], [0.0, 1.923, 0.68], [0.0, 5.77, 0.68], [3.846, 9.616, 0.68], [3.846, 1.923, 0.68], [3.846, 5.77, 0.68], [1.923, 5.77, 2.04], [1.923, 9.616, 2.04], [1.923, 1.923, 2.04], [5.77, 5.77, 2.04], [5.77, 9.616, 2.04], [5.77, 1.923, 2.04], [1.923, 7.693, 3.4], [1.923, 11.539, 3.4], [1.923, 3.846, 3.4], [5.77, 7.693, 3.4], [5.77, 11.539, 3.4], [5.77, 3.846, 3.4], [3.846, 3.846, 4.76], [3.846, 7.693, 4.76], [3.846, 0.0, 4.76], [0.0, 3.846, 4.76], [0.0, 7.693, 4.76], [0.0, 0.0, 4.76], [3.888, 5.798, 6.094], [3.818, 9.624, 6.141], [3.835, 1.898, 6.051], [7.695, 5.744, 6.126], [7.683, 9.628, 6.172], [7.72, 1.934, 6.148], [1.977, 1.838, 7.487], [1.957, 5.8, 7.433], [1.92, 9.667, 7.553], [5.732, 9.632, 7.533], [5.731, 1.978, 7.436], [5.792, 5.799, 7.529], [2.603, 3.824, 8.612], [5.006, 3.866, 8.683], [5.299, 0.12, 8.741], [1.986, 7.69, 8.854], [5.576, 7.712, 8.926], [2.094, 11.553, 9.038], [7.592, 6.638, 9.721], [0.277, 1.688, 10.074], [5.854, 10.029, 10.091], [7.681, 8.765, 10.174], [3.745, 6.879, 10.128], [1.784, 5.544, 10.292], [5.793, 5.532, 10.47], [5.914, 2.759, 10.594], [3.888, 11.407, 10.431], [0.442, 10.93, 10.559], [3.707, 2.198, 10.679], [1.703, 3.301, 10.675], [3.903, 4.432, 10.72], [3.827, 9.026, 10.806], [5.73, 7.836, 11.22], [1.708, 7.758, 11.205], [6.265, 0.501, 11.353], [7.565, 4.658, 11.448], [2.04, 0.906, 11.469], [0.107, 2.288, 12.335], [2.456, 10.023, 12.24], [7.315, 9.282, 12.324], [2.151, 5.352, 12.432], [4.528, 1.363, 12.5], [5.132, 5.96, 12.533], [5.025, 10.326, 12.941], [7.665, 6.698, 12.982], [5.757, 3.599, 13.138], [2.522, 2.866, 13.162], [3.315, 7.525, 13.152], [0.615, 11.371, 13.256], [5.67, 8.038, 13.886], [0.439, 4.259, 13.897], [2.969, 0.348, 13.936], [6.328, 1.034, 13.981], [1.251, 8.726, 13.988], [3.789, 4.854, 14.116], [6.074, 5.636, 14.745], [0.879, 1.866, 14.765], [3.478, 9.524, 14.712], [1.796, 6.217, 14.756], [4.38, 2.316, 14.814], [6.916, 10.002, 14.764], [4.093, 6.924, 15.557], [6.628, 3.093, 15.539], [1.472, 10.761, 15.591], [2.222, 3.759, 15.649], [4.824, 11.441, 15.544], [7.404, 7.603, 15.567], [4.614, 4.37, 16.42], [7.152, 0.541, 16.398], [2.039, 8.225, 16.369], [5.345, 9.015, 16.387], [0.216, 5.156, 16.418], [2.768, 1.32, 16.398], [2.574, 5.758, 17.172], [5.122, 1.931, 17.214], [7.656, 9.669, 17.223], [5.896, 6.465, 17.229], [0.736, 2.603, 17.281], [3.295, 10.345, 17.162], [0.415, 7.245, 17.97], [3.018, 3.308, 18.056], [5.582, 11.066, 18.018], [3.928, 7.65, 18.006], [6.462, 3.856, 18.06], [1.336, 11.616, 18.087]]}}, {"contact_face": "(010)", "contact_strains_percent": [2.0, -4.7], "area_angstrom2": 74.0, "formula": "Nb22Ni69Si83", "electron_barrier_eV": 0.49, "hole_barrier_eV": 0.63, "interface_energy_J_per_m2": 0.19, "rough_electron_barriers_at_the_semiconductors_upper_and_lower_faces_from_the_field_in_its_middle_eV": [0.59, 0.38], "depth_of_the_deepest_atom_whose_bonding_differs_from_the_bulks_angstrom": 5.5, "k_mesh": [4, 4, 1], "largest_force_eV_per_angstrom": 0.109, "relaxation_settled": true, "thickest_mixed_layer_angstrom": 2.6, "contact_atoms": 91, "contact_atoms_over_3.6_angstrom_from_the_semiconductors": 51, "structure_from_the_learned_potential": {"lattice_angstrom": [[3.846, 7.693, 0.0], [-7.693, 3.846, 0.0], [-1.633, 2.037, 35.765]], "species": ["Ni", "Ni", "Ni", "Ni", "Ni", "Ni", "Ni", "Ni", "Nb", "Nb", "Nb", "Ni", "Ni", "Ni", "Ni", "Nb", "Ni", "Ni", "Ni", "Ni", "Ni", "Ni", "Ni", "Ni", "Si", "Si", "Si", "Si", "Si", "Si", "Si", "Si", "Si", "Nb", "Nb", "Si", "Si", "Si", "Si", "Si", "Si", "Si", "Si", "Si", "Si", "Si", "Si", "Si", "Si", "Si", "Si", "Si", "Si", "Si", "Si", "Si", "Si", "Si", "Si", "Si", "Si", "Si", "Si", "Si", "Si", "Si", "Si", "Si", "Si", "Si", "Si", "Si", "Si", "Si", "Si", "Si", "Si", "Si", "Si", "Si", "Si", "Si", "Si", "Si", "Si", "Si", "Si", "Si", "Si", "Si", "Si", "Si", "Si", "Si", "Si", "Si", "Si", "Si", "Si", "Si", "Ni", "Si", "Si", "Si", "Si", "Ni", "Ni", "Ni", "Ni", "Ni", "Si", "Si", "Si", "Ni", "Si", "Ni", "Ni", "Si", "Ni", "Nb", "Nb", "Ni", "Nb", "Ni", "Nb", "Ni", "Ni", "Ni", "Ni", "Ni", "Ni", "Ni", "Ni", "Ni", "Ni", "Ni", "Ni", "Ni", "Nb", "Nb", "Nb", "Nb", "Ni", "Ni", "Ni", "Ni", "Ni", "Ni", "Ni", "Ni", "Ni", "Ni", "Ni", "Ni", "Nb", "Nb", "Nb", "Nb", "Ni", "Ni", "Ni", "Ni", "Ni", "Ni", "Ni", "Ni", "Ni", "Ni", "Ni", "Ni", "Nb", "Nb", "Nb", "Nb"], "cartesian_positions_angstrom": [[-4.138, 6.908, -13.33], [-5.983, 3.056, -13.326], [-3.792, 4.386, -13.242], [-1.879, 8.274, -13.275], [-2.195, 1.164, -13.245], [0.027, 2.393, -13.209], [1.926, 6.272, -13.241], [-0.284, 5.021, -13.236], [3.686, 7.737, -12.096], [1.649, 3.983, -12.076], [-2.208, 6.067, -12.041], [-1.798, 3.446, -11.971], [0.08, 7.255, -11.999], [-5.67, 5.211, -11.865], [-3.849, 9.034, -11.98], [-4.108, 2.22, -11.842], [-2.071, 1.113, -10.789], [1.879, 6.268, -10.374], [0.085, 2.436, -10.551], [-0.358, 5.001, -10.532], [-3.678, 4.537, -10.565], [-1.893, 8.328, -10.658], [-5.872, 3.226, -9.98], [-4.061, 7.038, -10.296], [-2.029, 3.18, -9.767], [0.038, 7.525, -9.815], [-5.575, 5.477, -9.531], [-3.711, 9.324, -9.743], [-0.218, 0.372, -9.53], [1.466, 4.039, -9.502], [-2.188, 5.995, -9.332], [-0.98, 9.457, -8.643], [-1.948, 7.659, -7.474], [0.047, 5.77, -7.865], [-2.185, 0.944, -8.073], [2.612, 6.228, -7.962], [-5.71, 3.919, -7.637], [-1.922, 3.68, -7.441], [-5.753, 7.781, -7.243], [0.028, 7.718, -6.127], [-3.852, 3.868, -6.16], [-3.783, 7.676, -6.061], [-7.732, 3.871, -6.295], [-0.036, 3.809, -6.046], [0.0, 9.616, -4.76], [-3.846, 5.77, -4.76], [-3.846, 9.616, -4.76], [0.0, 1.923, -4.76], [0.0, 5.77, -4.76], [1.923, 5.77, -3.4], [-1.923, 1.923, -3.4], [-1.923, 5.77, -3.4], [-1.923, 9.616, -3.4], [-5.77, 5.77, -3.4], [1.923, 7.693, -2.04], [-1.923, 3.846, -2.04], [-1.923, 7.693, -2.04], [-5.77, 3.846, -2.04], [-5.77, 7.693, -2.04], [-3.846, 7.693, -0.68], [-7.693, 3.846, -0.68], [0.0, 3.846, -0.68], [0.0, 7.693, -0.68], [-3.846, 3.846, -0.68], [-3.846, 9.616, 0.68], [0.0, 1.923, 0.68], [0.0, 5.77, 0.68], [0.0, 9.616, 0.68], [-3.846, 5.77, 0.68], [-1.923, 5.77, 2.04], [-1.923, 9.616, 2.04], [-5.77, 5.77, 2.04], [1.923, 5.77, 2.04], [-1.923, 1.923, 2.04], [-1.923, 7.693, 3.4], [-5.77, 3.846, 3.4], [-5.77, 7.693, 3.4], [1.923, 7.693, 3.4], [-1.923, 3.846, 3.4], [0.0, 3.846, 4.76], [0.0, 7.693, 4.76], [-3.846, 3.846, 4.76], [-3.846, 7.693, 4.76], [-3.846, 11.539, 4.76], [-0.005, 5.786, 6.14], [0.058, 9.62, 6.119], [-3.863, 5.78, 6.146], [-3.87, 9.597, 6.152], [-0.011, 1.909, 6.078], [-1.874, 9.577, 7.436], [-5.831, 5.874, 7.459], [1.888, 5.734, 7.554], [-1.938, 5.813, 7.509], [-1.864, 1.935, 7.51], [-5.711, 3.876, 8.633], [-1.112, 3.787, 8.864], [1.81, 7.684, 8.889], [-2.065, 7.799, 8.952], [1.468, 3.852, 8.978], [-3.665, 4.06, 9.807], [-2.006, 5.65, 9.777], [-3.783, 10.915, 9.935], [-3.965, 8.463, 10.383], [0.131, 6.928, 10.526], [-1.978, 2.544, 10.774], [0.028, 4.613, 10.82], [-5.757, 4.329, 10.941], [-5.67, 7.079, 11.13], [2.331, 8.141, 11.107], [-1.936, 7.695, 11.202], [-3.762, 5.92, 11.391], [-1.536, 9.86, 11.473], [0.294, 1.679, 11.965], [-3.672, 10.242, 12.122], [-1.607, 4.448, 12.397], [-3.645, 3.443, 12.076], [0.216, 8.578, 12.178], [1.85, 5.267, 12.24], [0.446, 3.571, 13.258], [-0.264, 6.376, 13.32], [-3.828, 7.84, 13.406], [2.131, 7.295, 13.431], [-1.879, 2.101, 13.526], [-1.713, 9.094, 13.531], [-5.665, 4.155, 13.562], [-3.364, 5.395, 13.548], [-1.523, 4.472, 14.767], [1.878, 5.106, 14.641], [-3.58, 10.244, 14.688], [-3.802, 3.164, 14.762], [0.272, 8.357, 14.799], [-5.442, 6.392, 14.782], [0.067, 1.275, 14.668], [-1.967, 7.035, 14.926], [-5.822, 4.171, 16.058], [-1.935, 2.259, 16.047], [-3.962, 8.054, 16.011], [-0.038, 6.106, 16.011], [2.215, 7.371, 16.022], [-1.68, 9.322, 16.071], [0.331, 3.523, 16.029], [-3.557, 5.435, 16.091], [0.024, 1.263, 17.324], [-3.817, 3.172, 17.336], [1.922, 5.12, 17.317], [-1.912, 7.036, 17.372], [-3.554, 10.256, 17.347], [0.311, 8.326, 17.337], [-5.45, 6.402, 17.378], [-1.59, 4.476, 17.346], [2.296, 7.335, 18.623], [-1.546, 9.26, 18.631], [0.384, 3.482, 18.635], [-3.455, 5.407, 18.645], [-5.719, 4.134, 18.646], [-1.873, 2.207, 18.623], [-3.816, 7.992, 18.623], [0.033, 6.058, 18.608], [-3.532, 10.261, 19.911], [0.312, 8.322, 19.9], [-5.448, 6.406, 19.933], [-1.599, 4.469, 19.918], [0.035, 1.257, 19.906], [-3.816, 3.189, 19.924], [1.932, 5.106, 19.909], [-1.91, 7.042, 19.932], [-5.77, 4.185, 21.23], [-1.977, 2.245, 21.195], [-3.887, 8.045, 21.196], [-0.074, 6.095, 21.198], [2.204, 7.374, 21.197], [-1.624, 9.316, 21.199], [0.292, 3.516, 21.236], [-3.536, 5.452, 21.226]]}, "structure_relaxed_in_r2scan": {"lattice_angstrom": [[3.846, 7.693, 0.0], [-7.693, 3.846, 0.0], [-1.635, 2.023, 35.742]], "species": ["Ni", "Ni", "Ni", "Ni", "Ni", "Ni", "Ni", "Ni", "Nb", "Nb", "Nb", "Ni", "Ni", "Ni", "Ni", "Nb", "Ni", "Ni", "Ni", "Ni", "Ni", "Ni", "Ni", "Ni", "Si", "Si", "Si", "Si", "Si", "Si", "Si", "Si", "Si", "Nb", "Nb", "Si", "Si", "Si", "Si", "Si", "Si", "Si", "Si", "Si", "Si", "Si", "Si", "Si", "Si", "Si", "Si", "Si", "Si", "Si", "Si", "Si", "Si", "Si", "Si", "Si", "Si", "Si", "Si", "Si", "Si", "Si", "Si", "Si", "Si", "Si", "Si", "Si", "Si", "Si", "Si", "Si", "Si", "Si", "Si", "Si", "Si", "Si", "Si", "Si", "Si", "Si", "Si", "Si", "Si", "Si", "Si", "Si", "Si", "Si", "Si", "Si", "Si", "Si", "Si", "Si", "Ni", "Si", "Si", "Si", "Si", "Ni", "Ni", "Ni", "Ni", "Ni", "Si", "Si", "Si", "Ni", "Si", "Ni", "Ni", "Si", "Ni", "Nb", "Nb", "Ni", "Nb", "Ni", "Nb", "Ni", "Ni", "Ni", "Ni", "Ni", "Ni", "Ni", "Ni", "Ni", "Ni", "Ni", "Ni", "Ni", "Nb", "Nb", "Nb", "Nb", "Ni", "Ni", "Ni", "Ni", "Ni", "Ni", "Ni", "Ni", "Ni", "Ni", "Ni", "Ni", "Nb", "Nb", "Nb", "Nb", "Ni", "Ni", "Ni", "Ni", "Ni", "Ni", "Ni", "Ni", "Ni", "Ni", "Ni", "Ni", "Nb", "Nb", "Nb", "Nb"], "cartesian_positions_angstrom": [[-4.12, 6.917, -13.334], [-5.978, 3.074, -13.356], [-3.796, 4.397, -13.238], [-1.884, 8.29, -13.27], [-2.184, 1.178, -13.222], [0.019, 2.416, -13.207], [1.921, 6.296, -13.226], [-0.288, 5.032, -13.216], [3.712, 7.748, -12.089], [1.663, 4.0, -12.074], [-2.217, 6.096, -11.989], [-1.803, 3.458, -11.957], [0.066, 7.288, -12.0], [-5.652, 5.236, -11.851], [-3.839, 9.038, -11.978], [-4.135, 2.256, -11.826], [-2.072, 1.142, -10.756], [1.889, 6.281, -10.402], [0.083, 2.451, -10.525], [-0.371, 5.026, -10.477], [-3.701, 4.537, -10.519], [-1.884, 8.396, -10.652], [-5.879, 3.227, -9.932], [-4.058, 7.036, -10.282], [-2.029, 3.204, -9.743], [0.014, 7.51, -9.82], [-5.593, 5.494, -9.505], [-3.718, 9.324, -9.746], [-0.19, 0.402, -9.528], [1.475, 4.029, -9.504], [-2.237, 5.873, -9.254], [-0.943, 9.459, -8.624], [-1.939, 7.633, -7.516], [0.06, 5.75, -7.89], [-2.172, 0.866, -8.096], [2.604, 6.219, -7.981], [-5.72, 3.93, -7.631], [-1.933, 3.604, -7.425], [-5.748, 7.78, -7.251], [0.036, 7.718, -6.139], [-3.861, 3.873, -6.158], [-3.769, 7.671, -6.073], [-7.739, 3.888, -6.29], [-0.026, 3.808, -6.04], [0.0, 9.616, -4.76], [-3.846, 5.77, -4.76], [-3.846, 9.616, -4.76], [0.0, 1.923, -4.76], [0.0, 5.77, -4.76], [1.923, 5.77, -3.4], [-1.923, 1.923, -3.4], [-1.923, 5.77, -3.4], [-1.923, 9.616, -3.4], [-5.77, 5.77, -3.4], [1.923, 7.693, -2.04], [-1.923, 3.846, -2.04], [-1.923, 7.693, -2.04], [-5.77, 3.846, -2.04], [-5.77, 7.693, -2.04], [-3.846, 7.693, -0.68], [-7.693, 3.846, -0.68], [0.0, 3.846, -0.68], [0.0, 7.693, -0.68], [-3.846, 3.846, -0.68], [-3.846, 9.616, 0.68], [0.0, 1.923, 0.68], [0.0, 5.77, 0.68], [0.0, 9.616, 0.68], [-3.846, 5.77, 0.68], [-1.923, 5.77, 2.04], [-1.923, 9.616, 2.04], [-5.77, 5.77, 2.04], [1.923, 5.77, 2.04], [-1.923, 1.923, 2.04], [-1.923, 7.693, 3.4], [-5.77, 3.846, 3.4], [-5.77, 7.693, 3.4], [1.923, 7.693, 3.4], [-1.923, 3.846, 3.4], [0.0, 3.846, 4.76], [0.0, 7.693, 4.76], [-3.846, 3.846, 4.76], [-3.846, 7.693, 4.76], [-3.846, 11.539, 4.76], [-0.002, 5.777, 6.145], [0.057, 9.625, 6.114], [-3.855, 5.779, 6.145], [-3.862, 9.595, 6.152], [-0.011, 1.91, 6.072], [-1.866, 9.578, 7.435], [-5.829, 5.883, 7.443], [1.9, 5.718, 7.552], [-1.938, 5.834, 7.518], [-1.866, 1.949, 7.502], [-5.731, 3.888, 8.622], [-1.052, 3.778, 8.896], [1.797, 7.688, 8.867], [-2.009, 7.793, 8.95], [1.475, 3.841, 8.974], [-3.689, 4.08, 9.801], [-2.008, 5.625, 9.781], [-3.792, 10.92, 9.922], [-3.948, 8.482, 10.43], [0.107, 6.994, 10.475], [-2.03, 2.542, 10.751], [0.065, 4.705, 10.864], [-5.759, 4.32, 10.924], [-5.669, 7.084, 11.116], [2.32, 8.148, 11.091], [-1.948, 7.697, 11.214], [-3.775, 5.904, 11.38], [-1.564, 9.864, 11.51], [0.286, 1.679, 11.904], [-3.71, 10.25, 12.105], [-1.598, 4.419, 12.401], [-3.645, 3.446, 12.097], [0.214, 8.609, 12.168], [1.847, 5.254, 12.288], [0.453, 3.534, 13.237], [-0.3, 6.401, 13.264], [-3.82, 7.841, 13.377], [2.09, 7.277, 13.431], [-1.853, 2.064, 13.52], [-1.694, 9.111, 13.557], [-5.67, 4.198, 13.55], [-3.349, 5.413, 13.54], [-1.524, 4.46, 14.75], [1.874, 5.101, 14.657], [-3.585, 10.26, 14.681], [-3.795, 3.17, 14.753], [0.268, 8.345, 14.807], [-5.434, 6.396, 14.803], [0.068, 1.268, 14.714], [-1.941, 7.033, 14.938], [-5.806, 4.17, 16.064], [-1.947, 2.269, 16.047], [-3.96, 8.063, 16.014], [-0.045, 6.095, 16.022], [2.209, 7.37, 16.019], [-1.684, 9.331, 16.073], [0.326, 3.528, 16.039], [-3.55, 5.439, 16.086], [0.024, 1.264, 17.299], [-3.82, 3.175, 17.324], [1.919, 5.12, 17.296], [-1.915, 7.039, 17.377], [-3.555, 10.259, 17.353], [0.308, 8.331, 17.34], [-5.448, 6.406, 17.37], [-1.592, 4.478, 17.34], [2.294, 7.339, 18.607], [-1.553, 9.262, 18.628], [0.387, 3.479, 18.623], [-3.452, 5.401, 18.64], [-5.718, 4.134, 18.634], [-1.871, 2.208, 18.608], [-3.812, 7.993, 18.613], [0.04, 6.061, 18.598], [-3.538, 10.262, 19.893], [0.308, 8.33, 19.886], [-5.447, 6.41, 19.921], [-1.601, 4.472, 19.899], [0.033, 1.263, 19.892], [-3.818, 3.188, 19.922], [1.931, 5.11, 19.897], [-1.917, 7.036, 19.931], [-5.772, 4.176, 21.204], [-1.986, 2.256, 21.176], [-3.89, 8.036, 21.185], [-0.085, 6.102, 21.186], [2.192, 7.381, 21.179], [-1.632, 9.316, 21.18], [0.285, 3.531, 21.232], [-3.538, 5.453, 21.223]]}}], "notes_on_the_results": {"notes": ["in all of its cells the two crystals have mixed, so the interface isn't abrupt: the barrier there is that of the mixed layer found, and not of the contact's own crystal and face, and the interface energy includes the heat of that reaction, as far as this thin cell and short search let it go", "the search could add or remove atoms at the chemical potentials given, as if from a reservoir, and the interface energy includes what that gained; had the two crystals been their only source, with pure elements left over, the same cells would give 0.19 J/m², or less if those elements reacted in turn"]}, "run_times": ["structure search with the learned potential PET-MAD, 6 runs (174 to 236 atoms): 830 to 1,693 s each on 16 vCPUs (AMD EPYC, Intel Xeon).", "r²SCAN relaxation in our DFT code, 4 runs (174 to 236 atoms): 176 to 454 s each on 16 vCPUs (AMD EPYC, Intel Xeon).", "r²SCAN single point in our DFT code (236 atoms): 882 s on 60 vCPUs (AMD EPYC).", "r²SCAN single point in our DFT code (202 atoms): 174 s on 60 vCPUs (AMD EPYC).", "r²SCAN single point in our DFT code, 2 runs (174 to 184 atoms): 180 to 386 s each on 16 vCPUs (AMD EPYC, Intel Xeon)."]}